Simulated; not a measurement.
{"material": "Pt(001) on Ti-ended PbTiO₃(100) (tetragonal perovskite structure)", "family": "metal films on oxides and halides", "design": {"metal": "Pt(001)", "substrate": "PbTiO3(100):Ti"}, "interface": "Pt(001) on Ti-ended PbTiO₃(100) (tetragonal perovskite structure)", "metal_structure": "fcc", "model": "A clean film on a clean face, at 0 K. It is strained to a common cell with at least six of its atoms to a layer, and never to a smaller one or a multiple of that, even where the two lattices match, so it usually meets the face at many different sites. The work of adhesion is the work to part them, or twice the metal's surface energy if that is less. The contact angle follows from it by the Young–Dupré equation.", "method": "r²SCAN+rVV10 with PAW at 450 eV, in the DFT code. The learned potential PET-MAD searched for the face's reconstruction and the film's placing, and DFT relaxed the lowest that it found, with the ceramic's lower half held and the film's outer layers rigid. There is no dipole correction. Each material's crystal and surface energy, and an insulator's band edges, were calculated once beforehand, and aren't among this design's timed runs.", "check_against_measurements": {"summary": "The work of adhesion was compared with published wetting, mostly read at second hand (Harding 1970, Ogino 1973, Li 1992, Gladkikh 2015, and others). Nearly all is of liquid drops, whose works were divided by 0.78, the median ratio of the liquids' measured tensions to the calculated surface energies. On 46 pairs, changes were 0.73 J/m² off, against 0.84 for predicting none, but changes of substrate alone were no better than predicting none, and Fe, Co and Ni on silica came out about 1 J/m² too low. So the least change is supported only for a change of metal. A single contact angle, fitted to all pairs, does better, at 0.60. Pairs that reacted in the laboratory were left out, though some are allowed here, such as Ti on MgO. The angle was not scored, and the height and the barrier are unchecked. Three pairs that were found later, on Y₂O₃ and BaTiO₃, were missed by 0.4 to 0.6 J/m², and leave those figures nearly as they are. Only 16 of the listed crystals were compared, so the rest are unchecked, as are films of Sb, Bi and compounds.", "properties": {"work of adhesion": {"bar": "missed, with an error in a change of 0.73 J/m² where at most 0.45 was allowed, and 73% of signs right where 80% were needed", "least_change_taken_as_resolved": "0.8 J/m²"}}, "failed": {"a work of adhesion's change between two substrates": "an error in a change of 0.68 J/m², against a bar of 0.45 and 0.60 for predicting no change"}}, "known_limit": "The work to part is the strained film's, while the metal's surface energy is the unstrained one. The contact angle, the cap on the work of adhesion and any interface energy therefore mix the two, and may be biased where the strain changes the film's area by over 5%, as it does in this cell. The size of that bias wasn't calculated.", "warnings": ["This face's ending names its highest atoms, or an ionic crystal's highest cation, which needn't make up its whole outer plane.", "There is no Hubbard U, and no spin unless the metal is a magnet, so electrons that pass to the oxide's cations are poorly described.", "There is no spin–orbit coupling, which weakens the bonds of metallic bismuth, and lowers the conduction edge of a compound of lead or bismuth."], "caution": "Some of these results are doubtful; see the notes after them.", "work_of_adhesion_J_per_m2": 1.37, "work_to_part_J_per_m2": 1.37, "work_to_part_before_sides_relax_J_per_m2": 1.98, "work_to_part_by_PET_MAD_J_per_m2": 0.97, "given_back_as_sides_relax_J_per_m2": {"film": 0.14, "ceramic": 0.47}, "contact_angle_degrees": 117, "metal_surface_energy_J_per_m2": 2.5, "ceramic_surface_energy_mean_of_both_faces_J_per_m2": 1.07, "first_layer_above_highest_ceramic_atom_angstrom": 2.16, "first_layer_to_nearest_ceramic_atom": {"Pt–Ti": {"least_angstrom": 2.67, "mean_angstrom": 2.93, "film_atoms": 9, "film_atoms_near_the_least": 7, "near_means_within_angstrom": 0.35}, "Pt–O": {"least_angstrom": 2.07, "mean_angstrom": 2.57, "film_atoms": 9, "film_atoms_near_the_least": 4, "near_means_within_angstrom": 0.35}, "Pt–Pb": {"least_angstrom": 4.17, "mean_angstrom": 4.5, "film_atoms": 9, "film_atoms_near_the_least": 5, "near_means_within_angstrom": 0.35}}, "in_the_top_angstrom_of_a_cell_of_the_bare_face": "2 O and 1 Ti", "area_angstrom2": 65.3, "film_principal_strains": [0.0123, -0.0695], "angle_as_laid_between_film_shortest_in_plane_bond_and_face_shortest_repeat_degrees": 0.0, "k_mesh": [3, 3, 1], "electron_barrier_with_HSE06_edges_eV": 1.43, "ceramic_HSE06_gap_on_its_mesh_eV": 2.93, "barrier_range_over_the_middle_atoms_eV": 0.21, "barrier_definition": "The bulk's HSE06 conduction edge, lined up on the electrostatic potential at the slab's middle atoms, less the slab's r²SCAN+rVV10 Fermi level. The range is the span of those atoms' line-ups. That span is between single sites of a thin, relaxed slab, and isn't the mean's error. In 173 test designs the innermost atoms alone moved the mean by at most about 0.25 eV.", "bulk_HSE06_and_r2SCAN_edges_seconds_on_16_CPUs": 9, "crystals": ["PbTiO₃ is indexed in P4mm, with a = 3.874 Å, c = 4.215 Å, as DFT relaxed it. It started from the Crystallography Open Database's entry 2107521, which PET-MAD relaxed first."], "structure_relaxed_by_PET_MAD": {"cell_angstrom": [[7.749, 0.0, 0.0], [0.0, 8.43, 0.0], [0.0, 0.0, 29.192]], "elements": ["Ti", "Ti", "Ti", "Ti", "O", "O", "O", "O", "O", "O", "O", "O", "Pb", "Pb", "Pb", "Pb", "O", "O", "O", "O", "Ti", "Ti", "Ti", "Ti", "O", "O", "O", "O", "O", "O", "O", "O", "Pb", "Pb", "Pb", "Pb", "O", "O", "O", "O", "Ti", "Ti", "Ti", "Ti", "O", "O", "O", "O", "O", "O", "O", "O", "Pb", "Pb", "Pb", "Pb", "O", "O", "O", "O", "Pt", "Pt", "Pt", "Pt", "Pt", "Pt", "Pt", "Pt", "Pt", "Pt", "Pt", "Pt", "Pt", "Pt", "Pt", "Pt", "Pt", "Pt", "Pt", "Pt", "Pt", "Pt", "Pt", "Pt", "Pt", "Pt", "Pt", "Pt", "Pt", "Pt", "Pt", "Pt", "Pt", "Pt", "Pt", "Pt"], "positions_angstrom": [[1.882, 6.683, 15.096], [1.901, 2.072, 15.12], [5.86, 6.68, 15.106], [5.848, 2.073, 15.122], [1.798, 4.845, 15.364], [1.876, 0.354, 14.818], [5.956, 4.839, 15.358], [5.872, 0.355, 14.824], [7.75, 6.879, 14.88], [7.75, 2.453, 15.013], [3.879, 6.876, 15.248], [3.874, 2.25, 15.348], [-0.001, 0.086, 13.127], [0.002, 4.309, 13.554], [3.881, 0.041, 13.095], [3.878, 4.258, 13.286], [2.068, 6.67, 13.183], [2.045, 2.7, 13.295], [5.682, 6.675, 13.185], [5.702, 2.696, 13.294], [1.942, 6.418, 11.252], [1.928, 2.337, 11.281], [5.81, 6.418, 11.254], [5.819, 2.337, 11.281], [1.959, 4.663, 11.228], [1.968, 0.559, 11.311], [5.789, 4.663, 11.23], [5.778, 0.559, 11.31], [0.001, 6.802, 11.269], [0.0, 2.625, 11.327], [3.875, 6.83, 11.187], [3.875, 2.697, 11.289], [0.0, 8.407, 9.332], [0.0, 4.192, 9.332], [3.874, 8.407, 9.332], [3.874, 4.192, 9.332], [1.937, 6.824, 9.332], [1.937, 2.609, 9.332], [5.812, 6.824, 9.332], [5.812, 2.609, 9.332], [1.937, 6.447, 7.343], [1.937, 2.232, 7.343], [5.811, 6.447, 7.343], [5.811, 2.232, 7.343], [1.939, 4.669, 7.339], [1.939, 0.454, 7.339], [5.813, 4.669, 7.339], [5.813, 0.454, 7.339], [0.0, 6.845, 7.377], [0.0, 2.63, 7.377], [3.875, 6.845, 7.377], [3.875, 2.63, 7.377], [7.746, 8.214, 5.5], [7.746, 3.999, 5.5], [3.871, 8.214, 5.5], [3.871, 3.999, 5.5], [1.937, 6.834, 5.501], [1.937, 2.619, 5.501], [5.812, 6.834, 5.501], [5.812, 2.619, 5.501], [9.104, 10.884, 17.716], [9.133, 8.076, 17.644], [9.119, 13.665, 17.402], [6.369, 10.862, 17.717], [6.354, 8.043, 17.642], [6.402, 13.636, 17.396], [11.606, 9.863, 17.333], [11.611, 6.895, 17.319], [11.629, 12.584, 17.49], [10.308, 12.273, 19.743], [10.333, 9.423, 19.696], [10.329, 6.622, 19.666], [7.732, 12.273, 19.633], [7.734, 9.398, 19.67], [7.745, 6.534, 19.489], [5.157, 12.235, 19.753], [5.136, 9.382, 19.689], [5.158, 6.583, 19.664], [9.028, 10.843, 21.729], [9.028, 8.033, 21.729], [9.028, 13.653, 21.729], [6.445, 10.843, 21.729], [6.445, 8.033, 21.729], [6.445, 13.653, 21.729], [11.611, 10.843, 21.729], [11.611, 8.033, 21.729], [11.611, 13.653, 21.729], [10.32, 12.248, 23.692], [10.32, 9.438, 23.692], [10.32, 6.628, 23.692], [7.737, 12.248, 23.692], [7.737, 9.438, 23.692], [7.737, 6.628, 23.692], [5.154, 12.248, 23.692], [5.154, 9.438, 23.692], [5.154, 6.628, 23.692]]}, "structure_relaxed_by_DFT": {"cell_angstrom": [[7.749, 0.0, 0.0], [0.0, 8.43, 0.0], [0.0, 0.0, 29.192]], "elements": ["Ti", "Ti", "Ti", "Ti", "O", "O", "O", "O", "O", "O", "O", "O", "Pb", "Pb", "Pb", "Pb", "O", "O", "O", "O", "Ti", "Ti", "Ti", "Ti", "O", "O", "O", "O", "O", "O", "O", "O", "Pb", "Pb", "Pb", "Pb", "O", "O", "O", "O", "Ti", "Ti", "Ti", "Ti", "O", "O", "O", "O", "O", "O", "O", "O", "Pb", "Pb", "Pb", "Pb", "O", "O", "O", "O", "Pt", "Pt", "Pt", "Pt", "Pt", "Pt", "Pt", "Pt", "Pt", "Pt", "Pt", "Pt", "Pt", "Pt", "Pt", "Pt", "Pt", "Pt", "Pt", "Pt", "Pt", "Pt", "Pt", "Pt", "Pt", "Pt", "Pt", "Pt", "Pt", "Pt", "Pt", "Pt", "Pt", "Pt", "Pt", "Pt"], "positions_angstrom": [[1.881, 6.659, 15.06], [1.897, 2.086, 15.081], [5.867, 6.66, 15.057], [5.85, 2.086, 15.08], [1.77, 4.826, 15.314], [1.882, 0.353, 14.834], [5.974, 4.827, 15.314], [5.865, 0.353, 14.833], [7.747, 6.873, 14.867], [7.748, 2.44, 14.985], [3.872, 6.831, 15.199], [3.873, 2.266, 15.307], [-0.0, 0.092, 13.107], [-0.0, 4.294, 13.503], [3.874, 0.042, 13.098], [3.874, 4.261, 13.242], [2.067, 6.678, 13.169], [2.041, 2.693, 13.265], [5.68, 6.677, 13.168], [5.706, 2.693, 13.265], [1.941, 6.416, 11.234], [1.931, 2.329, 11.259], [5.807, 6.416, 11.234], [5.817, 2.329, 11.259], [1.965, 4.656, 11.228], [1.967, 0.547, 11.306], [5.783, 4.656, 11.228], [5.78, 0.547, 11.306], [-0.0, 6.795, 11.272], [-0.0, 2.616, 11.321], [3.874, 6.818, 11.185], [3.874, 2.678, 11.276], [0.0, 8.407, 9.332], [0.0, 4.192, 9.332], [3.874, 8.407, 9.332], [3.874, 4.192, 9.332], [1.937, 6.824, 9.332], [1.937, 2.609, 9.332], [5.812, 6.824, 9.332], [5.812, 2.609, 9.332], [1.937, 6.447, 7.343], [1.937, 2.232, 7.343], [5.811, 6.447, 7.343], [5.811, 2.232, 7.343], [1.939, 4.669, 7.339], [1.939, 0.454, 7.339], [5.813, 4.669, 7.339], [5.813, 0.454, 7.339], [0.0, 6.845, 7.377], [0.0, 2.63, 7.377], [3.875, 6.845, 7.377], [3.875, 2.63, 7.377], [7.746, 8.214, 5.5], [7.746, 3.999, 5.5], [3.871, 8.214, 5.5], [3.871, 3.999, 5.5], [1.937, 6.834, 5.501], [1.937, 2.619, 5.501], [5.812, 6.834, 5.501], [5.812, 2.619, 5.501], [9.123, 10.86, 17.677], [9.135, 8.03, 17.586], [9.132, 13.62, 17.388], [6.372, 10.865, 17.677], [6.355, 8.038, 17.586], [6.348, 13.627, 17.39], [11.624, 9.758, 17.304], [11.622, 6.818, 17.27], [11.615, 12.426, 17.4], [10.324, 12.294, 19.686], [10.343, 9.405, 19.657], [10.327, 6.61, 19.61], [7.747, 12.305, 19.582], [7.746, 9.405, 19.615], [7.744, 6.576, 19.51], [5.169, 12.305, 19.682], [5.15, 9.415, 19.66], [5.162, 6.62, 19.612], [9.037, 10.858, 21.662], [9.037, 8.047, 21.662], [9.037, 13.668, 21.662], [6.454, 10.858, 21.662], [6.454, 8.047, 21.662], [6.454, 13.668, 21.662], [11.62, 10.858, 21.662], [11.62, 8.047, 21.662], [11.62, 13.668, 21.662], [10.328, 12.263, 23.625], [10.328, 9.453, 23.625], [10.328, 6.643, 23.625], [7.746, 12.263, 23.625], [7.746, 9.453, 23.625], [7.746, 6.643, 23.625], [5.163, 12.263, 23.625], [5.163, 9.453, 23.625], [5.163, 6.643, 23.625]]}, "notes_on_the_results": {"warnings": ["The first layer's atoms have moved sideways against one another by 0.6 Å in rms, so that layer has turned or rearranged under the rest of the film, and the results are for that structure. In PET-MAD this placing takes 0.97 J/m² to part, against a median of 0.94 for all 16."]}, "run_times": ["search of a film's placings with PET-MAD (96 atoms): 65 s on 16 vCPUs (Intel Xeon).", "r²SCAN+rVV10 relaxation of a slab, 5 runs (36 to 96 atoms): 32 to 358 s each on 16 vCPUs (AMD EPYC).", "r²SCAN+rVV10 levels of a slab (96 atoms): 79 s on 16 vCPUs (AMD EPYC)."]}